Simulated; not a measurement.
{"film": "amorphous Ga–Zn oxide (Ga:Zn = 2:1)", "defect": "a doubly ionised oxygen vacancy", "series": "Oxygen vacancies in whole cells of amorphous In–Ga–Zn oxides, from film to film", "method": "Plane-wave PAW DFT in our DFT code, at the one k-point (¼, ¼, ¼) and at the film's own fixed lattice. r²SCAN found the structures, with the middle of a smooth cutoff at 330 eV in the searches and then at 540 eV. HSE06, DD-PBE0 and HISS are single points at those structures, at 510 eV. DD-PBE0 has 1/ε∞ = 0.313 of exact exchange, by the film's calculated ε∞, and HISS is a double range-separated hybrid. An even number of electrons was relaxed without spin, and then tested for a lower magnetic state in r²SCAN, but not in the hybrids. \"HSE06, relaxed\" has each structure converged again in HSE06. The search alone was at the k-point (½, ½, ½). A site is named by the metals about its O in the perfect film. A vacancy's site is the O's place that is left over when all O are matched to those by the least movement. The vacancy was relaxed at every O, and again with each near O halfway into it. Further starts came from a learned potential, which relaxed nine hard shakes at every O, and annealed the 16 lowest sites for 16 ps at up to 900 K. The neutral vacancy was relaxed at every O and about the lowest ionised forms, with metals drawn together, but had no anneal of its own, which may raise the level. A neutral form counts only if it keeps its electrons, though one that gives them to the conduction band may lie lower. A minimum or a hop wasn't kept if its atoms that move over 0.5 Å (16 or more, for a neutral form) form a chain across the cell, and so join their own images. A glass can relax for good when it's disturbed. So at low or limiting minima the defect was undone and the film relaxed, and any gain of over 0.05 eV was added back there, and at each minimum that is nearer to that film than to the first. That test can miss a gain, so a low site may still owe some of its depth to one. It can also find a gain that a form hadn't taken, which puts that form too high. A vacancy's O was put back in its own place and in other holes, 24 of them for the lowest sites. A minimum's chain across the cell was counted from the first film. But once the search had ended, up to two refused minima of charge +2 were tested further, if they lay over 0.05 eV under the lowest and had no chain as counted from a film that had relaxed for good. Each was kept if it stayed that low after more tests for a gain, and also after allowing for its change against plain vacancies in a cell four times as large. A gain that those tests found was also added back at any kept minimum that is nearer to its film than to every earlier one. The table's energies are r²SCAN single points at 540 eV on the search's structures. An O's lowest minimum may also be one that the search for hops came upon, and the low sites were searched hardest. The cell's lowest were relaxed again at 540 eV. A linear fit of ours, of the hybrids' energies to interatomic distances, then picked any further minima of charge +2 that a hybrid might put under the lowest, and up to three of those were converged too. One was passed over if it lay in another relaxed film, or if its own or a neighbour's undoing showed a gain in r²SCAN, or by that fit one of over half its depth in a hybrid. No value is the fit's. A formation energy has the Fermi level at the same method's conduction edge, with the atoms at rest, counts O from ½O₂ and H from ½H₂, and has Kumagai and Oba's correction for a charge's images, as the mean over the cell's converged structures at that charge. The level is the Fermi level at which the lowest forms that were found at the two charges tie, wherever they lie in the cell. It's counted from that edge, so one in the gap is negative. Lengths, charges and harmonic wavenumbers are r²SCAN's. In, Ga and Zn count as bonded to O within 2.65, 2.35 and 2.5 Å, and to H within 2.45, 2.2 and 2.25. A bond to O is broken or made if it passes that by 0.15 Å on both sides.", "film's_making": "The film is modelled by 8 cubic, periodic and stoichiometric cells of 168 atoms, with no surface and no hydrogen of their own. A learned potential cooled each from a melt, at 10 K/ps from 1,900 to 700 K, at no pressure. r²SCAN relaxed the cells to zero pressure, though a cube keeps a shear stress of about 1 GPa, and aged them: it put a vacancy (neutral, and +2) or a proton at each O, or a hydride beside each metal atom, relaxed, undid that and relaxed again, and kept any form that was over 0.04 eV lower with no O–O or metal–metal bond. A wider search can still find lower ones. A sputtered or ALD film isn't made so, and its structure may differ.", "known_errors": "In six cells of different compositions, r²SCAN's search for the ionised vacancy went on with more starts at every O, about 65% more hops and a longer anneal at 1,000 K, which lowered the lowest site in two, by 0.05 and 0.15 eV (2 and 10% of the long-range barrier). None of those cells was of lowered density. A minimum that is nearer to several relaxed films than to the first takes the greatest of their gains, which may be too much. At the search's own sites every method takes r²SCAN's gain, which the lowest has in about a third of the cells. Some of a site's depth in a hybrid may be a gain of the film's that r²SCAN lacks. The remaining tests were of defects at single sites in such films. Forms in five compositions were relaxed again in cells eight times as large, in r²SCAN at the lower cutoff and with no new search. Some bare vacancies then gave their electrons to the band, and fell by 0.4 to 1.5 eV (30% of r²SCAN's gap or more), so the small cell can hold forms that a film wouldn't. They were all three neutral ones whose filled level lay within 0.3 eV of the conduction edge, three of 13 from there to 0.7, and seven of nine at +1 within 0.6, but none of 13 deeper forms. With electrons kept at the defect, 39 levels moved by 0.05 eV (root mean square; 4% of that gap), and 81 formation energies by 0.06, but 20 others, in which more than five atoms move over 0.5 Å, by 0.18 (15%). At the same structures, 16 r²SCAN levels differed in VASP by 0.04 eV, and 40 formation energies by 0.07 (root mean squares; 3 and 5% of the gap). From each method's conduction edge, 29 levels lay on average 0.57 eV higher in r²SCAN than in the RPA with G₀W₀'s edge, and 0.40 higher in HSE06 (19 and 14% of G₀W₀'s gap). DD-PBE0's and HISS's differed from the RPA's by 2 and 5% of it (root mean squares), though their gaps are 17% wider.", "lab_check": "We found no measured thermodynamic level or formation energy of this defect in an amorphous film, so those and their trends with composition are unchecked. In crystalline ZnO, each method makes the vacancy deep, with no stable +1 charge, as is observed. Its filled level's depth there was 32% (1.0 eV) less than its absorption peak's energy in HSE06, which misses our bar of 0.8 eV, and 9 to 11% less in DD-PBE0 and HISS. With no bar set, 53 neutral vacancies' filled levels in amorphous InGaZnO₄ were compared with the mean optical depths of states in two sorts of transistor, which were put down to vacancies only by comparison with DFT. On average HSE06's were 17 and 31% too shallow, DD-PBE0's 36 and 13% too deep, and HISS's within 15%. HSE06's gap of amorphous InGaZnO₄ is 21% under measured ones, and DD-PBE0's and HISS's are 8 to 9% over.", "cell": {"name": "cell 6", "atoms": "Ga48 Zn24 O96", "side_Å": 12.84, "film's_density_g/cm³": 5.08, "defects_per_cm³": "5e+20"}, "table_in_r²SCAN": {"columns": "the O that was taken out and its metals; after a plain relaxation, the O whose place is vacant, the furthest move of an atom in Å and the energy; and the energy of the lowest minimum that was found with the first O's place vacant. Energies are in eV, over the table's lowest.", "rows": ["72 GaZn3 72 0.9 1.38 1.38", "73 Ga2Zn 73 0.8 2.75 2.75", "74 GaZn2 74 0.7 2.48 2.38", "75 Ga3Zn 75 0.8 1.85 1.85", "76 Ga2Zn2 76 0.5 2.01 0.55", "77 Ga2Zn 77 0.8 2.83 2.33", "78 GaZn2 78 0.8 1.11 1.09", "79 Ga3 79 0.9 2.67 2.36", "80 Ga2Zn 80 1.4 2.97 2.70", "81 Ga2Zn 81 0.8 1.64 1.64", "82 Ga2Zn 82 1.1 1.75 1.28", "83 Ga2Zn 83 1.0 2.47 2.47", "84 Ga2Zn 84 1.5 1.22 1.15", "85 GaZn3 85 1.0 1.20 1.20", "86 Ga2Zn 86 0.8 1.23 1.23", "87 Ga3 87 1.1 0.78 0.48", "88 Ga3 88 0.8 1.07 0.88", "89 Ga3 89 1.3 1.08 0.33", "90 Ga2Zn2 90 1.1 1.10 0.44", "91 Ga2Zn 91 0.7 1.81 1.77", "92 Zn3 92 1.7 0.45 0.41", "93 Ga2Zn 93 0.7 2.18 2.10", "94 Ga2Zn 94 0.7 3.06 3.03", "95 Ga2Zn 95 0.8 0.29 0.05", "96 Ga2Zn 146 1.7 0.51 1.00", "97 Ga2Zn 97 0.7 0.96 0.87", "98 Ga3 98 1.4 0.87 0.31", "99 Ga3 99 0.8 1.10 0.24", "100 Ga2Zn 100 0.9 1.62 0.06", "101 Ga2Zn 101 0.8 1.25 0.97", "102 Ga3 102 1.2 3.70 3.70", "103 Ga3 103 1.1 1.46 1.32", "104 Ga3 104 1.5 1.48 1.25", "105 Ga3 108 1.7 0.43 none", "106 Ga3 106 1.2 1.43 1.16", "107 Ga2Zn2 107 1.2 1.65 1.65", "108 Ga2Zn 108 1.3 0.90 0.19", "109 Ga3 109 0.6 2.27 1.98", "110 Ga2Zn 146 1.7 1.17 2.58", "111 Ga3 111 0.6 1.47 0.51", "112 Ga3 112 1.0 1.58 1.06", "113 Ga2Zn 113 0.8 2.27 1.33", "114 Ga3Zn 114 1.1 0.99 0.45", "115 Ga2Zn2 115 0.7 1.49 1.49", "116 Ga2Zn2 116 0.9 1.67 1.37", "117 Ga3 101 1.6 0.97 2.18", "118 Ga3 118 1.2 3.45 1.59", "119 Ga3 119 0.8 2.53 2.53", "120 GaZn2 120 0.9 1.14 1.14", "121 GaZn2 121 1.4 1.99 1.96", "122 Ga2Zn 122 1.4 0.84 0.51", "123 Ga2Zn 123 0.9 1.02 0.84", "124 Ga2 124 1.1 2.08 1.52", "125 Ga2Zn 125 1.0 1.80 1.25", "126 Ga2Zn 126 0.8 1.92 1.83", "127 Ga2Zn 127 1.1 1.62 1.44", "129 Ga2Zn 129 0.9 1.20 1.20", "130 Ga2 130 1.4 2.21 2.21", "131 GaZn2 131 2.1 0.61 0.61", "132 Ga2Zn 132 1.1 0.88 0.39", "133 Ga2Zn 133 0.9 1.51 1.33", "134 Ga3 134 1.2 1.87 1.71", "135 Ga2Zn 135 0.9 1.65 0.45", "136 Ga2Zn 136 0.8 3.31 2.75", "137 Ga2Zn 137 1.2 1.62 1.62", "138 Ga2Zn 138 1.1 0.90 0.90", "139 Ga3 108 2.1 1.15 3.73", "140 Ga2Zn 140 1.0 2.25 2.22", "141 GaZn2 141 2.0 1.63 1.63", "142 Ga3 142 0.6 1.88 1.53", "143 Ga2Zn 143 1.1 1.33 1.33", "144 Ga2Zn 144 0.7 2.52 1.62", "145 GaZn3 145 1.0 2.12 2.10", "146 Ga2Zn 146 0.8 0.13 0.00", "147 Ga3 147 1.2 1.80 1.80", "148 Ga3Zn 148 1.4 1.66 1.66", "149 Ga2Zn 149 1.7 1.63 1.63", "150 Ga2Zn 114 1.6 0.99 1.62", "151 GaZn3 151 1.3 3.20 3.12", "152 GaZn2 152 0.9 1.66 1.37", "153 Ga2Zn2 153 1.2 2.06 1.96", "154 GaZn2 154 0.8 0.63 0.48", "155 Ga2Zn 155 1.4 1.40 1.40", "156 Ga2Zn 156 1.3 1.20 1.20", "157 GaZn2 157 0.8 1.96 1.94", "158 Ga2Zn 158 1.0 2.69 2.12", "159 Ga2Zn 159 0.9 2.03 0.93", "160 Ga3 88 1.9 1.87 none", "161 Ga3 162 2.1 0.54 0.84", "162 Ga2Zn 162 1.0 0.54 0.52", "163 Ga2Zn 163 1.1 2.10 2.10", "164 Ga3 164 0.9 2.79 1.54", "165 Ga2Zn 165 1.1 2.12 2.12", "166 GaZn2 166 0.9 0.06 0.06", "167 GaZn3 167 0.9 1.89 1.76"], "after_a_plain_relaxation": {"mean_eV": 1.64, "standard_deviation_eV": 0.76, "mean_by_metals_eV": {"GaZn2": "1.33 at 10 sites", "Ga3Zn": "1.50 at 3 sites", "Ga2Zn": "1.66 at 45 sites", "Ga2Zn2": "1.66 at 6 sites", "Ga3": "1.68 at 24 sites", "GaZn3": "1.96 at 5 sites"}}}, "cell's_gap_eV": {"r²SCAN": 2.04, "HSE06": 3.28, "DD-PBE0": 4.63, "HISS": 4.24, "HSE06, relaxed": 3.31}, "lowest_at_charge_+2": [{"site": "O 146 (Ga2Zn)", "its_metals_in_the_perfect_film_(and_how_many_O_each_has)": "Ga at 1.81 Å (4 O), Ga at 1.85 Å (4 O), Zn at 1.99 Å (4 O)", "film's_change": {"furthest_move": "Zn by 1.35 Å", "move_over_0.5_Å": "3 Zn, 6 O and 4 Ga", "bonds_broken": "2 Zn–O", "bonds_made": "5 Ga–O and 3 Zn–O"}, "formation_energy_eV": {"r²SCAN": 3.57, "HSE06": 3.89, "HISS": 4.9, "HSE06, relaxed": 3.93}}, {"site": "O 146 (Ga2Zn)", "its_metals_in_the_perfect_film_(and_how_many_O_each_has)": "Ga at 1.81 Å (4 O), Ga at 1.85 Å (4 O), Zn at 1.99 Å (4 O)", "film's_change": {"furthest_move": "Zn by 1.34 Å", "move_over_0.5_Å": "1 Zn, 6 O and 3 Ga", "bonds_broken": "2 Zn–O", "bonds_made": "4 Ga–O and 2 Zn–O"}, "formation_energy_eV": {"r²SCAN": 3.61, "HSE06": 3.95, "DD-PBE0": 5.13, "HISS": 4.96, "HSE06, relaxed": 3.99}}, {"site": "O 100 (Ga2Zn)", "its_metals_in_the_perfect_film_(and_how_many_O_each_has)": "Ga at 1.80 Å (4 O), Ga at 1.89 Å (4 O), Zn at 1.98 Å (4 O)", "film's_change": {"furthest_move": "Ga by 1.52 Å", "move_over_0.5_Å": "4 Ga, 1 Zn and 1 O", "bonds_broken": "5 Ga–O", "bonds_made": "4 Ga–O and 1 Zn–O"}, "formation_energy_eV": {"r²SCAN": 3.63}, "notes": ["Here or in a minimum beside it the film itself has relaxed for good, for which 0.15 eV, from the search, was added to every method's energy."]}, {"site": "O 166 (GaZn2)", "its_metals_in_the_perfect_film_(and_how_many_O_each_has)": "Ga at 1.83 Å (4 O), Zn at 1.86 Å (4 O), Zn at 1.95 Å (4 O)", "film's_change": {"furthest_move": "Zn by 0.93 Å", "move_over_0.5_Å": "1 Zn, 1 Ga and 3 O", "bonds_broken": "2 Ga–O and 1 Zn–O", "bonds_made": "1 Ga–O and 2 Zn–O"}, "formation_energy_eV": {"r²SCAN": 3.63, "HSE06": 4.0, "DD-PBE0": 5.25, "HISS": 5.16, "HSE06, relaxed": 4.03}}], "lowest_at_charge_0,_from_214_starts": [{"site": "O 95 (Ga2Zn)", "trapped_electrons": {"of_the_highest_filled_level": "Ga with 3 O has 23% (and gains 0.73 e), Zn with 2 O has 22% (and gains 0.45 e)", "closest_of_those_metals": "Ga–Zn at 2.37 Å, against 3.41 in the perfect film"}, "film's_change": {"furthest_move": "Ga by 1.41 Å", "move_over_0.5_Å": "4 Ga, 2 Zn and 3 O", "bonds_broken": "5 Ga–O and 2 Zn–O", "bonds_made": "4 Ga–O and 1 Zn–O"}, "formation_energy_eV": {"r²SCAN": 2.73, "HSE06": 2.55, "DD-PBE0": 2.71, "HISS": 2.94, "HSE06, relaxed": 2.54}, "notes": ["Here or in a minimum beside it the film itself has relaxed for good, for which 0.19 eV, from the search, was added to every method's energy."]}, {"site": "O 95 (Ga2Zn)", "trapped_electrons": {"of_the_highest_filled_level": "Ga with 3 O has 23% (and gains 0.73 e), Zn with 3 O has 22% (and gains 0.44 e)", "closest_of_those_metals": "Ga–Zn at 2.37 Å, against 3.41 in the perfect film"}, "film's_change": {"furthest_move": "Ga by 1.42 Å", "move_over_0.5_Å": "3 Ga, 2 Zn and 3 O", "bonds_broken": "4 Ga–O and 2 Zn–O", "bonds_made": "3 Ga–O and 1 Zn–O"}, "formation_energy_eV": {"r²SCAN": 2.78, "HSE06": 2.6, "DD-PBE0": 2.74, "HISS": 2.95, "HSE06, relaxed": 2.59}, "notes": ["Here or in a minimum beside it the film itself has relaxed for good, for which 0.20 eV, from the search, was added to every method's energy."]}], "level_(+2/0)_from_the_conduction_edge_eV": {"r²SCAN": -0.42, "HSE06": -0.67, "DD-PBE0": -1.18, "HISS": -0.94, "HSE06, relaxed": -0.69}, "methods_agree_on_its_sign": true, "notes": ["The defect was undone at 27 minima of charge +2, and gains of up to 0.15 eV were added back at 132 of all 566."], "run_times": ["rough r²SCAN relaxations of a search, in our DFT code, 96 runs (167 to 168 atoms): 83 to 2,197 s each on 4 vCPUs (AMD EPYC, Intel Xeon).", "relaxations with a learned potential, and not DFT, 2 runs (167 atoms): 92 to 99 s each on one shared H100.", "anneals by molecular dynamics, and relaxations with a learned potential, and not DFT, 2 runs (167 atoms): 311 to 406 s each on one shared H100.", "r²SCAN single points at the search's sites, with the search for lower states, in our DFT code, 7 runs (167 atoms): 52 to 108 s each on one H100.", "rough r²SCAN relaxations of a search, in our DFT code, 27 runs (167 atoms): 233 to 947 s each on 8 vCPUs (AMD EPYC, AMD EPYC 9755, Intel Xeon).", "r²SCAN relaxation and single point, in our DFT code, 10 runs (167 to 168 atoms): 210 to 419 s each on 8 vCPUs (AMD EPYC, AMD EPYC 9755).", "single points in HSE06, DD-PBE0, HISS, with the search for lower states, in our DFT code, 9 runs (167 to 168 atoms): 36 to 55 s each on one H100.", "HSE06 relaxation and single point, in our DFT code, 4 runs (167 to 168 atoms): 20 to 24 s each on one H100.", "single points in r²SCAN, HSE06, DD-PBE0, HISS, with the search for lower states, in our DFT code (168 atoms): 120 s on one H100.", "single points in HSE06, with the search for lower states, in our DFT code (168 atoms): 36 s on one H100.", "single points in HSE06, DD-PBE0, HISS, with the search for lower states, in our DFT code, 9 runs (167 atoms): 551 to 1,874 s each on 16 vCPUs (AMD EPYC 9755, AMD EPYC 9R45, Intel Xeon, Intel Xeon 6975P-C).", "HSE06 relaxation and single point, in our DFT code, 6 runs (167 atoms): 386 to 885 s each on 16 vCPUs (AMD EPYC 9755, AMD EPYC 9R45, Intel Xeon 6975P-C).", "the whole cell's rough r²SCAN force constants, by finite differences, in our DFT code, 15 runs (167 atoms): 109 to 180 s each on one H100.", "r²SCAN saddle search and single point, in our DFT code, 8 runs (167 atoms): 342 to 469 s each on 8 vCPUs (AMD EPYC 9755, Intel Xeon).", "HSE06 saddle search and single point, in our DFT code, 2 runs (167 atoms): 887 to 1,249 s each on 16 vCPUs (AMD EPYC 9755, Intel Xeon 6975P-C).", "HSE06 saddle search and single point, in our DFT code, 6 runs (167 atoms): 24 to 35 s each on one H100.", "the molecule O₂ in each method, in our DFT code (2 atoms): 43 s on one H200."]}